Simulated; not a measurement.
{"formula": "BaSrCrSnO6", "space_group": "F-43m", "property": "effective masses", "method": {"name": "r²SCAN+U without spin–orbit coupling or phonons, as the bare bands' conductivity masses, averaged over each edge's carriers at 300 K", "program": "The DFT code and BoltzTraP2 26.3.1", "known_error": "We have no test on magnets, whose masses depend strongly on the functional and the U."}, "notes": ["The distance to the next band is the least at one k-point, among the states within 0.1 eV of the edge.", "The masses are averaged over magnetic domains.", "A density-of-states mass is that of one band with both spins which would hold as many carriers.", "The moments are held in their order, which a real crystal may have lost at 300 K. Another order, even of nearly the same energy, can halve or double a heavy mass.", "These masses can depend strongly on the U, and with the same U two codes differed by a quarter in one of our tests. Real carriers in such a crystal may hop as small polarons, which are left out.", "The remaining notes are on the crystal's structure and ground state.", "r²SCAN+U can choose the wrong magnetic order, or give one to a crystal that really has none."], "caution": "Some of these results are doubtful; see the notes after them.", "values": {"electron_mass_mₑ": 2.8, "electron_density_of_states_mass_mₑ": 2.2, "effective_density_of_conduction_states_at_300_K_per_cm3": 8e+19, "conduction_bottom_at": "L", "distance_to_the_next_conduction_band_of_its_spin_eV": 2.27, "distance_to_the_conduction_bottom_of_the_other_spin_eV": 1.74, "hole_mass_mₑ": 2.8, "hole_density_of_states_mass_mₑ": 3.8, "effective_density_of_valence_states_at_300_K_per_cm3": 1.9e+20, "valence_top_at": "X", "distance_to_the_next_valence_band_of_its_spin_eV": 0.37, "distance_to_the_valence_top_of_the_other_spin_eV": 0.44}, "structure": {"cell": {"a": 7.972}, "sites": [["Ba", "4a", 0, 0, 0], ["Sr", "4b", 0.5, 0.5, 0.5], ["Cr", "4c", 0.25, 0.25, 0.25], ["Sn", "4d", 0.75, 0.75, 0.75], ["O", "24g", 0.0077, 0.25, 0.25]], "relaxed_in": "r²SCAN+U (U = 1 eV on Cr)", "starting_structure": "a calculated one from the Alexandria database"}, "ground_state": {"method": "r²SCAN+U", "program": "dft", "energy_above_hull_meV_per_atom": 86, "magnetic_order": "ferromagnetic"}, "notes_on_the_results": {"notes": ["The gap of these bands, 0.41 eV, is well under HSE06's, 2.17, but HSE06 can overstate the gaps of such compounds, so either may be the nearer.", "The real crystal may be a metal, without these band edges.", "The remaining notes are on the crystal's structure and ground state.", "In our tests on oxides of tetravalent or pentavalent Cr, so narrow a gap in r²SCAN with a U was typically a quarter of HSE06's. So it may be several times too narrow, though the only one that we could set against measurement was too wide."]}, "run_times": {"this_property": ["r²SCAN+U single point with band energies, 5 runs (10 atoms, 400 k-points, spin-polarised): from 14 s (bands at 49 k-points) to 37 s (bands at 320 k-points) on 16 vCPUs (AMD EPYC), summing to 2.3 min.", "BoltzTraP2, band interpolation and Boltzmann transport (10 atoms, 6 bands, 482 irreducible k-points): 8 s on 4 vCPUs (AMD EPYC).", "Together these used 38 vCPU-minutes."]}}